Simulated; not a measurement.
{"formula": "NbN", "space_group": "P-6m2", "property": "dilute substitutional solute", "of": {"solute": "W"}, "method": {"name": "r²SCAN supercell, relaxed in a fixed cell and corrected for its strain", "program": "dft", "known_error": "In pure non-magnetic metals, plain r²SCAN missed 22 measured heats of solution by 0.13 eV on average and up to 0.5, 32 changes of volume by 0.6 Å³ and up to 3.8, with transition metals' the worst, and 18 bindings with a vacancy by 0.07 eV and up to 0.2, and all three heats at saturation were 0.3 to 0.7 eV too high; no compound was checked."}, "notes": ["One atom of W took the place of one of Nb or N in a supercell of 64 atoms that repeats every 9.7 Å, and the atoms were relaxed in the fixed cell. Each of two unlike sites was calculated.", "No site between the atoms was calculated. Each relaxation kept its starting symmetry, so a lower form with less would have been missed. Zero-point motion and the entropy of vibrations are left out.", "The remaining notes are on the crystal's structure and ground state.", "A real form can lie above another if it is made at high pressure or temperature. DFT can also misrank two forms, as r²SCAN puts rutile above anatase, and hcp Co above bcc."], "structure": {"cell": {"a": 2.953, "c": 2.877}, "sites": [["Nb", "1a", 0, 0, 0], ["N", "1d", "1/3", "2/3", 0.5]], "relaxed_in": "r²SCAN", "starting_structure": "a calculated one from the Materials Project"}, "values": {"replaces": "Nb", "heat_of_solution_from_its_element_eV": -0.09, "chemical_potential_of_the_replaced_atom_for_that_heat_from_its_element_eV": -1.63, "heat_of_solution_at_saturation_eV": -0.09, "change_of_volume_Å3_per_solute_atom": -1.7}, "ground_state": {"method": "r²SCAN", "program": "dft", "energy_above_hull_meV_per_atom": 6, "magnetic_order": "none"}, "notes_on_the_results": {"notes": ["Its heat of solution on Nb is −0.09 eV, counted from bcc W (space group Im-3m), so dissolving it gives off heat. That is for the growth of the host that favours the solute most, with a chemical potential, counted from the element at 0 K, of −1.63 eV for Nb, in equilibrium with N₂ gas at 1000 K and 1 bar. It would be 10.72 eV on N, in the growth that favours each. So those differences aren't site preferences. In a growth in which the host is poorest in Nb, the W prefers the site of Nb to that of N by 11.95 eV. In a growth in which the host is poorest in N, the W prefers the site of Nb to that of N by 9.67 eV. None of the compounds of W that were calculated would form first in that growth, so the heat at saturation is the same. With little or no cost even then, it may dissolve far beyond the dilute limit, or form a compound that isn't listed.", "Relaxing moves the nearest atoms: 6 N by 0.04 Å inwards on average. By the cell's stress and the host's bulk modulus, each atom of W would shrink the crystal by 1.7 Å³, or 15% of a mean atom's volume. The W has next to no moment.", "The remaining notes are on the crystal's structure and ground state.", "The crystal lies 6 meV per atom above another structure of this formula, one built by analogy with a form of TaN, in space group P-62m."]}, "run_times": {"this_property": ["Choice of a supercell: 4 s on 16 vCPUs (AMD EPYC).", "r²SCAN single point, 3 runs (2 atoms, 6,912 k-points): 8 to 14 s each on 4 vCPUs (AMD EPYC), summing to 32 s.", "r²SCAN single point, 4 runs (64 atoms): from 61 s (3×3×3 k-mesh, spin-polarised) to 3.1 min (6×6×6 k-mesh) on 16 vCPUs (AMD EPYC), summing to 7.8 min.", "r²SCAN relaxation in a fixed cell, 4 runs (64 atoms, 3×3×3 k-mesh): from 41 s (5 steps) to 84 s (10 steps) on 16 vCPUs (AMD EPYC), summing to 3.5 min.", "Together these used 3.1 vCPU-hours.", "Its runs, timed or not, include those on the perfect crystal, but not any shared ones behind its elements' energies and its competing phases."]}}